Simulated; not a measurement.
{"formula": "PtS2", "space_group": "R-3m", "property": "lattice thermal conductivity", "of": {"temperature_K": 600}, "method": {"name": "the phonons' Boltzmann equation with three-phonon, four-phonon and isotope scattering, and wave-like tunnelling between branches, on forces from r²SCAN+rVV10", "program": "The DFT code, phono3py 4.13 and FourPhonon 1.3, with our own scripts for the force constants", "known_error": "In our test of r²SCAN+rVV10 near 300 K on 14 crystals of layers or chains, and none of molecules, it was typically a factor of 1.4 from the measured value, and mostly too high."}, "notes": ["The conductivity is a mean over directions, for the perfect lattice as it is at 0 K, whether or not that survives to this temperature.", "The force constants were fitted to the forces in 96 randomly displaced supercells, with Born charges found by perturbation theory with r²SCAN.", "Across weak bonds the value is the least sure: in three layered crystals, other random supercells moved it by 11 to 24%, and the ratio of the best direction to the worst by up to 37%.", "The strongest bonds set the cubic forces' share, which says little of a loosely held atom.", "The carriers' medians are weighted by the heat that each mode carries, and that of the free path needn't be the product of the other two. These medians follow whichever modes still carry the heat, so more scattering can raise them.", "The carriers' speed along a direction is only its part that way, and the figures that name no direction are of the mean.", "Branches are counted from the lowest at each wavevector.", "The phonons' mesh has 5,415 wavevectors, and a listed mode's share of the heat is that of all its equivalent wavevectors together. The modes nearest Γ also stand for the longer waves that the mesh misses, so their shares, and those of the lowest frequencies, depend on the mesh.", "The grains' walls are taken to scatter every phonon. The values by axis within one grain include tunnelling.", "Wavevectors q are in the reciprocal axes of the conventional cell.", "The values leave out spin–orbit coupling.", "The remaining notes are on the crystal's structure and ground state.", "The gap in r²SCAN+rVV10 is typically 20 to 30% too narrow, by our tests."], "caution": "Some of these results are doubtful; see the notes after them.", "structure": {"cell": {"a": 3.529, "c": 16.569}, "sites": [["Pt", "3a", 0, 0, 0], ["S", "6c", 0, 0, 0.2583]], "relaxed_in": "r²SCAN+rVV10", "starting_structure": "a calculated one from the Open Quantum Materials Database"}, "values": {"conductivity_W_per_m_K": 47, "conductivity_by_axis_W_per_m_K": {"a": 70, "b": 70, "c": 1.4}, "isotopically_pure_conductivity_W_per_m_K": 48, "conductivity_in_100_nm_grains_W_per_m_K": 20, "conductivity_by_axis_within_one_100_nm_grain_W_per_m_K": {"a": 30, "b": 30, "c": 0.7}, "frequency_below_which_heat_is_carried_in_100_nm_grains_cm-1": {"50%": 95, "90%": 149}, "percent_of_heat_by_the_lowest_three_branches_in_100_nm_grains": 99, "lattice_thermal_diffusivity_mm2_per_s": 23, "isochoric_heat_capacity_MJ_per_m3_K": 2.02, "heat_carriers": {"median_free_path_nm": 160, "median_speed_km_per_s": 3.2, "median_lifetime_ps": 34, "percent_of_heat_capacity_that_carries_half_the_heat": 3.5}, "heat_carriers_along_the_best_direction": {"median_speed_km_per_s": 2.8, "median_lifetime_ps": 34, "percent_of_heat_capacity_that_carries_half_the_heat": 2.4}, "heat_carriers_along_the_worst_direction": {"median_speed_km_per_s": 1.0, "median_lifetime_ps": 39, "percent_of_heat_capacity_that_carries_half_the_heat": 0.22}, "frequency_below_which_heat_is_carried_cm-1": {"50%": 83, "90%": 136}, "percent_of_heat_by_frequency_cm-1": {"0 to 20": 3, "20 to 40": 11, "40 to 60": 14, "60 to 80": 16, "80 to 100": 26, "100 to 120": 14, "120 to 140": 7, "140 to 160": 5, "over 160": 3}, "percent_of_heat_by_branch": {"1": 18, "2": 40, "3": 42, "4": 0, "5": 0, "6": 0, "7 to 9": 0}, "modes_that_carry_the_most_heat": [{"branch": 3, "at": "q = (1/19, 0, 0)", "equivalent_wavevectors": 6, "frequency_cm-1": 29, "speed_km_per_s": 5.0, "lifetime_ps": 190, "percent_of_heat": 2.0}, {"branch": 3, "at": "q = (0, 1/19, 1/5)", "equivalent_wavevectors": 6, "frequency_cm-1": 29, "speed_km_per_s": 4.9, "lifetime_ps": 160, "percent_of_heat": 1.4}, {"branch": 3, "at": "q = (1/19, 1/19, 1/5)", "equivalent_wavevectors": 12, "frequency_cm-1": 50, "speed_km_per_s": 4.9, "lifetime_ps": 98, "percent_of_heat": 1.3}, {"branch": 3, "at": "q = (1/19, 0, 1/5)", "equivalent_wavevectors": 6, "frequency_cm-1": 29, "speed_km_per_s": 4.9, "lifetime_ps": 140, "percent_of_heat": 1.2}, {"branch": 3, "at": "q = (1/19, 1/19, 2/5)", "equivalent_wavevectors": 12, "frequency_cm-1": 50, "speed_km_per_s": 4.8, "lifetime_ps": 75, "percent_of_heat": 0.8}, {"branch": 2, "at": "q = (1/19, 0, 0)", "equivalent_wavevectors": 6, "frequency_cm-1": 17, "speed_km_per_s": 3.0, "lifetime_ps": 200, "percent_of_heat": 0.8}, {"branch": 3, "at": "q = (1/19, 1/19, 0)", "equivalent_wavevectors": 6, "frequency_cm-1": 50, "speed_km_per_s": 4.9, "lifetime_ps": 110, "percent_of_heat": 0.7}, {"branch": 3, "at": "q = (1/19, 1/19, 3/5)", "equivalent_wavevectors": 12, "frequency_cm-1": 51, "speed_km_per_s": 4.7, "lifetime_ps": 53, "percent_of_heat": 0.6}], "heat_capacity_weighted_anharmonic_linewidth_percent_of_frequency": 0.63, "cubic_forces_at_classical_thermal_displacements_percent_of_harmonic": 18, "four_phonon_percent_of_heat_carrying_phonons_scattering": 13, "tunnelling_percent_of_conductivity": 0}, "ground_state": {"method": "r²SCAN+rVV10", "program": "dft", "energy_above_hull_meV_per_atom": 9, "magnetic_order": "none"}, "notes_on_the_results": {"notes": ["The conductivity would be 27% higher without four-phonon scattering, and 23% lower in the relaxation-time approximation. The rise without four-phonon scattering is more than those collisions' share suggests, partly since it rests on modes with little other scattering, which are sampled coarsely.", "Our own correction for the longest sound waves, which phono3py's mesh samples poorly, gives 3% of the conductivity.", "By the fitted force constants, the lowest optical mode at Γ is 300 cm⁻¹, moving the atoms mostly perpendicular to c, with 100% of its kinetic energy on S; and the lowest mode of the waves that double the cell, at q = (0, 0, 3/2), is 21 cm⁻¹, moving the atoms mostly perpendicular to c, with 76% of its kinetic energy on Pt and 24% on S. Under 40 cm⁻¹ the fit can be off by tens of cm⁻¹, and can hide a weak instability. A mode can be low because its atoms are heavy, so these shares needn't show which atom is held most loosely.", "A separate calculation of its harmonic spectrum, by frozen waves, found no imaginary mode at its own wavevectors.", "The remaining notes are on the crystal's structure and ground state.", "The crystal lies 9 meV per atom above another structure of this formula, a measured one (COD 1541044) in space group P-3m1."]}, "run_times": {"this_property": ["Drawing of randomly displaced supercells: 1 s on 4 vCPUs (AMD EPYC).", "r²SCAN+rVV10 single point, 50 runs: from 7 s (24 atoms, 18 k-points) to 18 s (30 atoms, 32 k-points) on 16 vCPUs, summing to 8.3 min.", "r²SCAN+rVV10 single point, 50 runs: from 8 s (18 atoms, 15 k-points) to 20 s (21 atoms, 15 k-points) on 4 vCPUs (AMD EPYC), summing to 11 min.", "r²SCAN DFPT permittivity and Born charges with their ground state (3 atoms, 392 k-points, further k-points of its own for the field's response): 21 s on 4 vCPUs (AMD EPYC).", "phono3py and FourPhonon, phonon Boltzmann transport with three-phonon scattering and randomly sampled four-phonon processes, after a fit of force constants to given forces (3 atoms, 5,415 three-phonon q-points): 3.7 min on 16 vCPUs (Intel Xeon).", "Together these used 4.0 vCPU-hours."]}}